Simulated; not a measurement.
{"formula": "C20H10F2N2O2", "space_group": "P2_1/c", "property": "electric field gradients and quadrupole couplings", "method": {"name": "r²SCAN+rVV10", "program": "dft", "known_error": "In our tests on 74 crystals, 83 quadrupole couplings of various elements lay typically 10% from the measured ones, and within 25% four times in five, though small ones can be far off."}, "notes": ["The gradients are for atoms at rest. Vzz is the tensor's principal value of largest size. A coupling is the size of eQVzz/h, for the isotope's tabulated quadrupole moment Q (Stone, IAEA, INDC(NDS)-0833, 2021). A site's number counts its element's sites in the structure's order.", "Our tests had no ²H, and no ¹⁴N in a molecule. Where water or a CH₃, NH₃ or NH₄ group turns, a measured coupling is an average, and can be far smaller."], "caution": "The crystal's structure or ground state is in some doubt; see the notes after the results.", "structure": {"cell": {"a": 13.835, "b": 3.675, "c": 13.274, "beta": 98.7}, "sites": [["C", "4e", 0.0138, 0.084, 0.4002], ["C", "4e", 0.0743, 0.0641, 0.5816], ["C", "4e", 0.0886, 0.1503, 0.4806], ["C", "4e", 0.1517, 0.3654, 0.1674], ["C", "4e", 0.2385, 0.184, 0.1428], ["C", "4e", 0.2474, 0.1124, 0.0399], ["C", "4e", 0.3133, 0.4212, 0.7206], ["C", "4e", 0.3344, 0.5537, 0.5209], ["C", "4e", 0.3962, 0.5905, 0.6987], ["C", "4e", 0.4077, 0.6536, 0.5969], ["H", "4e", 0.0234, 0.3508, 0.8228], ["H", "4e", 0.1812, 0.1357, 0.8883], ["H", "4e", 0.3033, 0.3686, 0.7984], ["H", "4e", 0.4524, 0.8215, 0.2594], ["H", "4e", 0.4727, 0.7844, 0.5772], ["O", "4e", 0.1425, 0.0444, 0.7556], ["N", "4e", 0.1755, 0.2012, 0.9624], ["F", "4e", 0.3434, 0.6205, 0.4224]], "relaxed_in": "r²SCAN+rVV10", "starting_structure": "a measured one from the Crystallography Open Database"}, "values": {"sites": {"C1": {"Vzz_1e21_V_per_m2": 2.73, "asymmetry": 0.31}, "C2": {"Vzz_1e21_V_per_m2": 2.13, "asymmetry": 0.29}, "C3": {"Vzz_1e21_V_per_m2": -2.73, "asymmetry": 0.31}, "C4": {"Vzz_1e21_V_per_m2": 4.04, "asymmetry": 0.32}, "C5": {"Vzz_1e21_V_per_m2": 1.59, "asymmetry": 0.6}, "C6": {"Vzz_1e21_V_per_m2": -2.31, "asymmetry": 0.44}, "C7": {"Vzz_1e21_V_per_m2": 3.17, "asymmetry": 0.19}, "C8": {"Vzz_1e21_V_per_m2": 4.5, "asymmetry": 0.67}, "C9": {"Vzz_1e21_V_per_m2": 2.4, "asymmetry": 0.34}, "C10": {"Vzz_1e21_V_per_m2": 2.44, "asymmetry": 0.24}, "H1": {"Vzz_1e21_V_per_m2": 2.8, "asymmetry": 0.06, "isotope": "2H", "quadrupole_coupling_size_MHz": 0.193, "highest_NQR_line_MHz": 0.148}, "H2": {"Vzz_1e21_V_per_m2": 2.76, "asymmetry": 0.21, "isotope": "2H", "quadrupole_coupling_size_MHz": 0.191, "highest_NQR_line_MHz": 0.153}, "H3": {"Vzz_1e21_V_per_m2": 2.93, "asymmetry": 0.06, "isotope": "2H", "quadrupole_coupling_size_MHz": 0.203, "highest_NQR_line_MHz": 0.155}, "H4": {"Vzz_1e21_V_per_m2": 2.9, "asymmetry": 0.07, "isotope": "2H", "quadrupole_coupling_size_MHz": 0.2, "highest_NQR_line_MHz": 0.153}, "H5": {"Vzz_1e21_V_per_m2": 2.89, "asymmetry": 0.07, "isotope": "2H", "quadrupole_coupling_size_MHz": 0.2, "highest_NQR_line_MHz": 0.153}, "O": {"Vzz_1e21_V_per_m2": -15.4, "asymmetry": 0.2, "isotope": "17O", "quadrupole_coupling_size_MHz": 9.55, "highest_NQR_line_MHz": 2.84}, "N": {"Vzz_1e21_V_per_m2": -6.44, "asymmetry": 0.49, "Vzz_axis": "at 87° to the line to its nearest atom, an H", "isotope": "14N", "quadrupole_coupling_size_MHz": 3.18, "highest_NQR_line_MHz": 2.78}, "F": {"Vzz_1e21_V_per_m2": 27.3, "asymmetry": 0.13}}}, "ground_state": {"method": "r²SCAN+rVV10", "program": "dft", "energy_above_hull_meV_per_atom": 248, "magnetic_order": "none"}, "notes_on_the_results": {"notes": ["By Löwdin's projections, N's p orbital along the axis of Vzz holds 1.56 electrons, and the two across it 1.24 each on average. These counts move charge from anions to cations, so they compare only between sites with like neighbours, and to about 0.03 electron. In our tests such counts followed large changes of a gradient, but not always those of about 10%.", "The remaining notes are on the crystal's structure and ground state.", "The crystal's relaxation moved far from the starting structure.", "Its volume ends 7% smaller than in the measured structure from which it began. The calculation leaves out thermal and zero-point expansion.", "In our tests on crystals of molecules, so narrow a gap in r²SCAN+rVV10 was typically 25 to 40% narrower than HSE06's, which may itself be too narrow."]}, "run_times": {"this_property": ["r²SCAN+rVV10 single point with electric field gradients (72 atoms, 60 k-points): 36 s on 16 vCPUs (Intel Xeon).", "r²SCAN+rVV10 single point (72 atoms, 60 k-points): 46 s on 16 vCPUs (Intel Xeon).", "Together these used 22 vCPU-minutes."]}}